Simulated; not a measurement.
{"formula": "LiAc(CO3)2", "space_group": "C2/c", "property": "band gap under pressure", "method": {"name": "r²SCAN, from cells of slightly less and more volume with the shape and atoms relaxed, at 0 K", "program": "dft", "known_error": "In our tests of r²SCAN on nine mostly stiff crystals without moments, the gap's dE/d ln V was on average 1.0 eV from the measured one and its dE/dP 7 meV per GPa, though a soft crystal's error per GPa can be many times that."}, "notes": ["The slopes leave out spin–orbit coupling, which can change them.", "The remaining notes are on the crystal's structure and ground state.", "The gap in r²SCAN is typically 20 to 30% too narrow, by our tests."], "values": {"gap_slope_with_pressure_meV_per_GPa": 22.1, "gap_slope_with_log_volume_eV": -1.96, "least_direct_gap_slope_with_log_volume_eV": -1.53, "hydrostatic_bulk_modulus_GPa": 88.7}, "structure": {"cell": {"a": 10.487, "b": 8.003, "c": 7.026, "beta": 125.43}, "sites": [["Li", "4e", 0, 0.2482, 0.25], ["Ac", "4e", 0, 0.8037, 0.25], ["C", "8f", 0.2339, 0.4373, 0.6248], ["O", "8f", 0.1221, 0.091, 0.2003], ["O", "8f", 0.1275, 0.3283, 0.5583], ["O", "8f", 0.2043, 0.4224, 0.0189]], "relaxed_in": "r²SCAN", "starting_structure": "a guess, made by putting other elements into another crystal's structure, and relaxing or resizing it with learned potentials"}, "ground_state": {"method": "r²SCAN", "program": "dft", "energy_above_hull_meV_per_atom": 0, "band_gap_eV": 5.93, "band_gap_with_spin_orbit_eV": 5.92, "magnetic_order": "none"}, "notes_on_the_results": {"notes": ["With 2% less and more volume (steps of 0.02 in ln V), and the shape and atoms relaxed, the pressure changes by +1.86 and −1.68 GPa, which is a bulk modulus of 88.7 GPa. Each 1% of volume changes a by 0.33%, b by 0.30% and c by 0.53%, and the angles too.", "The r²SCAN gap changes by +39 meV when squeezed and by −39 meV when stretched, so dE/d ln V is −1.96 eV and dE/dP is 22.1 meV per GPa.", "The least direct gap changes by +30 meV when squeezed and by −31 meV when stretched, so its dE/d ln V is −1.53 eV and its dE/dP is 17.3 meV per GPa."]}, "run_times": {"this_property": ["r²SCAN relaxation in a fixed cell, 7 runs (20 atoms, 180 k-points): from 45 s (5 steps) to 2.3 min (10 steps) on 16 vCPUs (Intel Xeon), summing to 10 min.", "r²SCAN single point with band energies, 3 runs (20 atoms, bands at 50 k-points): from 8 s (45 k-points) to 19 s (48 k-points) on 16 vCPUs (Intel Xeon), summing to 39 s.", "Together these used 2.9 vCPU-hours."]}}